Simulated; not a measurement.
{"material": "amorphous SiO₂/largely crystalline HfO₂ with an oxide layer of 75% Te and 25% Zr", "family": "dipole layers between amorphous silica and largely crystalline hafnia", "design": {"dopant": "Te", "codopant": "Zr", "share": 25}, "added_cations_1e14_per_cm2": {"Te": 5.44, "Zr": 1.81}, "method": "Learned potentials made this structure. NEP89 quenched the two films, and PET-MAD relaxed them, and then, with every mass set to 25 u, melted the middle of the stack at 5000 K, held it at 3200 K for 4.5 ps, cooled it to 1400 K in 9 ps and then to 100 K, and relaxed it. r²SCAN at 500 eV (PAW, Γ point, dipole correction) then relaxed it for up to 12 steps, towards 0.12 eV/Å. Atoms tagged 0 stayed where the potentials put them, and those tagged 2 moved as one body. The undoped stacks' and crystalline oxides' values were calculated beforehand in the DFT code, with the same PAW files. A threshold shift is the vacuum step of a blank, which is the same stack with a layer of HfO₂, less this stack's.", "check_against_measurements": "This method missed its check: for six elements, differences between mean shifts were 0.32 V off, where 0.25 was allowed and predicting no change gives 0.44. That supports a large change's direction, and not its size. The other quantities are unchecked. No measured shift was compared for Te. No measured shift was compared for Zr.", "limits": "There is no silicon channel, gate metal or fixed charge, and the layer was put at the interface by hand. The potentials have no explicit long-range electrostatics. PET-MAD's energies favour large dipoles more than r²SCAN's do, so it probably exaggerates differences between layers. The slab's free faces can set its gap. The melt's height is fixed by an assumed volume for each oxide, which the added thickness mostly repeats.", "note": "This is one small glass. Its step scatters from glass to glass by 0.6 to 1.2 V, depending on the layer, so only the mean of many is a prediction. A state's shares are as the DFT code divides it among the atoms, and another division would give other shares.", "zero_of_the_shifts": "The blank only adds HfO₂ to HfO₂, which should shift nothing, yet its vacuum step lies 0.26 ± 0.05 V from that of the stack with no layer, for an unknown cause. So the zero of these shifts is unsure by about that much, and those from the blank were mostly more negative than the measured ones.", "threshold_shift_of_all_cells_V": {"mean": -0.697, "standard_error": 0.067, "cells": 126, "mean_from_the_stack_with_no_layer": -0.439}, "r2SCAN": {"vacuum_step_hafnia_less_silica_eV": -1.447, "slab_gap_eV": 3.457, "highest_filled_state_shares": {"O": 0.72, "Si": 0.01, "Hf": 0.02, "Zr": 0.0, "Te": 0.25}, "lowest_empty_state_shares": {"O": 0.47, "Si": 0.01, "Hf": 0.09, "Zr": 0.04, "Te": 0.4}, "threshold_shift_V": -0.33, "largest_force_left_eV_per_angstrom": 0.093, "dopants": {"Te": {"effective_coordination_number": 3.45, "oxygen_bond_angstrom": 1.936, "share_of_its_oxygens_on_Si": 0.36, "share_of_its_oxygens_on_Hf": 0.55}, "Zr": {"effective_coordination_number": 4.55, "oxygen_bond_angstrom": 2.053, "share_of_its_oxygens_on_Si": 0.2, "share_of_its_oxygens_on_Hf": 0.6}}, "Si_O_Si_bridges": 43, "oxygens_on_one_Si": 10, "O_O_bonds": 0}, "structure_from_the_learned_potentials": {"cell_angstrom": [10.5, 10.5, 30.0], "elements": "O O Si O Si Si Si O O O O Si O O O O O O O Si O Si O Si O Si Si O O Si O Si O O O O O Si O O Si O Si Si O O Si O O O O Si Si O O O Si O Si O O O O O O O O Si O Si Si O O O O O Hf O O Hf Hf Hf O O Hf O O O O O Hf O O Hf Hf Hf Hf O O O O O Hf O Hf O O O Hf O O O O O O O Hf Hf Hf Hf Hf O Hf Hf O O O O O O Hf O O Hf O O O Hf O O Hf O O O O O Zr Te O O O O Te O Te Te Te O Zr O O O O O O Te O O", "tags": "101011100100100101101010100100100100001110111010000001001110011101100010112121111111211222211212121111211221211222221111112121111111211112211111111111111111111111111111", "positions_angstrom": [[3.523, 1.345, 9.927], [4.858, 1.587, 7.547], [4.904, 6.755, 9.411], [4.294, 5.002, 6.625], [1.425, 0.868, 12.847], [3.918, 1.821, 11.421], [6.288, 7.881, 11.718], [9.667, 4.363, 6.029], [8.791, 8.791, 8.173], [2.696, 1.855, 12.482], [9.619, 6.216, 7.693], [8.195, 3.984, 6.65], [4.146, 5.783, 10.435], [8.882, 0.385, 5.078], [7.023, 5.058, 6.294], [10.144, 4.39, 10.186], [2.601, 3.229, 5.813], [4.977, 0.736, 11.956], [8.581, 2.432, 10.704], [2.325, 1.642, 5.914], [1.142, 7.088, 17.9], [7.65, 1.052, 5.924], [4.049, 10.05, 14.322], [9.894, 7.629, 8.429], [8.25, 8.868, 14.238], [5.708, 5.776, 6.882], [1.197, 8.036, 6.153], [10.168, 8.563, 12.383], [0.794, 8.129, 7.751], [0.125, 5.529, 6.599], [5.614, 7.914, 10.274], [8.999, 10.402, 8.178], [2.305, 1.253, 7.517], [3.24, 5.114, 12.909], [0.942, 1.291, 5.172], [7.701, 0.554, 7.476], [5.988, 5.991, 8.469], [3.509, 1.893, 8.424], [8.626, 0.259, 12.306], [7.776, 8.435, 11.628], [3.578, 4.628, 11.389], [0.524, 9.231, 5.301], [8.703, 9.198, 12.745], [5.227, 10.336, 13.255], [0.476, 4.148, 12.805], [8.339, 3.732, 8.247], [0.782, 4.713, 11.273], [3.242, 3.494, 8.434], [4.696, 9.592, 6.99], [5.389, 7.23, 6.22], [7.774, 2.646, 5.871], [4.857, 0.524, 6.289], [4.173, 8.086, 6.898], [9.139, 6.212, 12.413], [3.883, 7.493, 8.392], [3.593, 0.827, 5.305], [8.606, 3.863, 9.895], [6.19, 6.369, 12.33], [10.146, 7.187, 11.551], [1.544, 5.079, 7.259], [6.196, 0.616, 5.39], [0.368, 1.252, 11.649], [4.556, 3.318, 11.4], [9.854, 7.419, 10.004], [0.556, 6.672, 5.532], [9.331, 0.247, 9.709], [2.17, 4.11, 10.76], [10.387, 0.167, 5.658], [2.803, 8.039, 6.037], [2.924, 4.26, 7.028], [9.36, 1.067, 11.095], [10.269, 0.291, 7.268], [5.011, 2.77, 21.372], [8.542, 1.057, 22.106], [6.094, 4.511, 23.098], [1.312, 2.056, 17.603], [1.819, 6.257, 24.075], [3.601, 7.744, 20.177], [8.455, 1.082, 18.401], [2.046, 6.439, 19.588], [4.712, 5.995, 16.422], [4.076, 10.275, 18.511], [5.473, 8.848, 18.66], [0.907, 7.952, 20.492], [9.504, 1.009, 23.853], [5.106, 6.219, 21.461], [4.241, 7.424, 15.192], [6.092, 1.01, 23.105], [8.29, 2.758, 24.2], [3.149, 8.009, 24.036], [6.982, 6.263, 22.48], [3.601, 2.828, 18.575], [0.847, 1.398, 20.432], [1.819, 9.754, 24.079], [4.092, 7.974, 22.223], [6.983, 2.76, 22.48], [5.607, 2.861, 19.46], [8.288, 6.253, 24.195], [7.042, 9.838, 16.421], [6.419, 0.639, 14.014], [10.031, 6.051, 19.974], [9.988, 9.918, 20.035], [9.506, 4.509, 23.84], [3.383, 0.609, 20.181], [9.25, 1.362, 20.187], [3.145, 1.007, 24.026], [0.068, 2.751, 23.137], [3.786, 6.304, 18.118], [6.983, 9.761, 22.483], [8.422, 4.557, 22.082], [2.7, 6.297, 22.271], [8.288, 9.755, 24.206], [0.067, 6.256, 23.139], [0.066, 9.755, 23.148], [6.092, 8.011, 23.107], [0.779, 4.504, 24.913], [3.872, 4.534, 22.168], [4.043, 0.968, 22.204], [5.454, 6.796, 19.344], [9.238, 7.988, 20.183], [0.325, 5.516, 16.763], [7.509, 9.742, 20.513], [9.504, 8.009, 23.849], [7.316, 9.934, 18.553], [3.147, 4.511, 24.025], [8.584, 8.359, 18.255], [3.919, 0.848, 16.754], [2.551, 9.745, 22.179], [1.948, 8.878, 15.495], [1.826, 5.789, 15.174], [1.499, 9.924, 20.351], [5.037, 9.736, 21.729], [0.779, 1.009, 24.922], [1.63, 3.066, 19.475], [7.337, 6.792, 20.318], [5.801, 4.75, 19.121], [2.667, 4.59, 20.435], [1.818, 2.756, 24.073], [0.778, 8.003, 24.92], [8.558, 8.017, 22.117], [0.698, 8.81, 16.942], [1.389, 4.688, 18.274], [7.384, 2.561, 20.439], [2.721, 2.716, 22.26], [2.061, 9.64, 18.395], [6.357, 6.761, 17.172], [7.933, 7.657, 15.844], [1.872, 4.191, 14.157], [9.89, 7.312, 16.074], [0.88, 1.377, 14.307], [5.506, 8.831, 12.753], [0.289, 3.808, 15.565], [7.604, 5.194, 12.793], [7.533, 6.144, 14.626], [3.2, 2.603, 16.699], [8.72, 4.757, 19.516], [2.977, 8.44, 14.0], [10.017, 3.306, 19.758], [10.398, 1.72, 15.992], [9.098, 4.941, 17.628], [1.011, 6.318, 11.528], [8.45, 1.839, 15.372], [10.129, 10.37, 16.552], [4.653, 3.933, 16.267], [7.593, 4.815, 10.716], [6.788, 1.124, 15.806], [1.919, 9.857, 12.855], [5.761, 0.988, 18.636]]}, "structure_after_r2SCAN": {"cell_angstrom": [10.5, 10.5, 30.0], "elements": "O O Si O Si Si Si O O O O Si O O O O O O O Si O Si O Si O Si Si O O Si O Si O O O O O Si O O Si O Si Si O O Si O O O O Si Si O O O Si O Si O O O O O O O O Si O Si Si O O O O O Hf O O Hf Hf Hf O O Hf O O O O O Hf O O Hf Hf Hf Hf O O O O O Hf O Hf O O O Hf O O O O O O O Hf Hf Hf Hf Hf O Hf Hf O O O O O O Hf O O Hf O O O Hf O O Hf O O O O O Zr Te O O O O Te O Te Te Te O Zr O O O O O O Te O O", "tags": "101011100100100101101010100100100100001110111010000001001110011101100010112121111111211222211212121111211221211222221111112121111111211112211111111111111111111111111111", "positions_angstrom": [[3.521, 1.348, 9.918], [4.858, 1.587, 7.547], [4.958, 6.825, 9.397], [4.294, 5.002, 6.625], [1.545, 0.93, 12.71], [4.009, 1.9, 11.352], [6.418, 8.001, 11.607], [9.667, 4.363, 6.029], [8.791, 8.791, 8.173], [2.81, 1.955, 12.436], [9.619, 6.216, 7.693], [8.195, 3.984, 6.65], [4.225, 5.918, 10.486], [8.882, 0.385, 5.078], [7.023, 5.058, 6.294], [10.225, 4.459, 10.078], [2.601, 3.229, 5.813], [5.104, 0.842, 11.846], [8.683, 2.516, 10.702], [2.325, 1.642, 5.914], [1.201, 7.143, 17.706], [7.65, 1.052, 5.924], [4.13, 10.13, 14.178], [9.894, 7.629, 8.429], [8.3, 8.92, 14.155], [5.708, 5.776, 6.882], [1.197, 8.036, 6.153], [10.273, 8.63, 12.358], [0.794, 8.129, 7.751], [0.125, 5.529, 6.599], [5.733, 8.012, 10.165], [8.999, 10.402, 8.178], [2.305, 1.253, 7.517], [3.33, 5.121, 12.869], [0.942, 1.291, 5.172], [7.701, 0.554, 7.476], [5.988, 5.991, 8.469], [3.509, 1.893, 8.424], [8.783, 0.36, 12.312], [7.898, 8.577, 11.527], [3.655, 4.696, 11.336], [0.524, 9.231, 5.301], [8.809, 9.287, 12.692], [5.334, 10.443, 13.148], [0.526, 4.19, 12.686], [8.339, 3.732, 8.247], [0.849, 4.784, 11.177], [3.242, 3.494, 8.434], [4.696, 9.592, 6.99], [5.389, 7.23, 6.22], [7.774, 2.646, 5.871], [4.857, 0.524, 6.289], [4.173, 8.086, 6.898], [9.212, 6.302, 12.435], [3.883, 7.493, 8.392], [3.593, 0.827, 5.305], [8.68, 3.924, 9.864], [6.322, 6.504, 12.243], [10.22, 7.244, 11.542], [1.544, 5.079, 7.259], [6.196, 0.616, 5.39], [0.496, 1.33, 11.515], [4.641, 3.395, 11.265], [9.87, 7.434, 10.003], [0.556, 6.672, 5.532], [9.331, 0.284, 9.698], [2.251, 4.208, 10.682], [10.387, 0.167, 5.658], [2.803, 8.039, 6.037], [2.924, 4.26, 7.028], [9.458, 1.144, 11.052], [10.269, 0.291, 7.268], [5.073, 2.845, 21.185], [8.615, 1.125, 21.902], [6.162, 4.588, 22.891], [1.383, 2.083, 17.457], [1.887, 6.334, 23.868], [3.664, 7.818, 19.976], [8.52, 1.167, 18.189], [2.126, 6.5, 19.373], [4.768, 6.066, 16.222], [4.14, 10.343, 18.3], [5.537, 8.927, 18.469], [0.969, 8.021, 20.275], [9.572, 1.086, 23.646], [5.165, 6.291, 21.272], [4.283, 7.528, 15.041], [6.16, 1.088, 22.898], [8.358, 2.836, 23.992], [3.216, 8.086, 23.829], [7.05, 6.34, 22.273], [3.672, 2.903, 18.387], [0.906, 1.452, 20.249], [1.887, 9.832, 23.871], [4.157, 8.055, 22.02], [7.05, 2.837, 22.273], [5.664, 2.931, 19.277], [8.356, 6.33, 23.988], [7.068, 9.973, 16.257], [6.495, 0.776, 13.909], [10.064, 6.12, 19.755], [10.06, 9.975, 19.777], [9.574, 4.586, 23.633], [3.449, 0.668, 19.968], [9.315, 1.412, 19.977], [3.212, 1.084, 23.819], [0.135, 2.828, 22.929], [3.838, 6.349, 17.92], [7.05, 9.838, 22.276], [8.487, 4.631, 21.88], [2.756, 6.372, 22.071], [8.355, 9.832, 23.998], [0.134, 6.333, 22.932], [0.134, 9.832, 22.941], [6.159, 8.088, 22.9], [0.847, 4.581, 24.705], [3.937, 4.616, 21.964], [4.108, 1.043, 22.002], [5.521, 6.863, 19.136], [9.298, 8.059, 19.961], [0.377, 5.565, 16.58], [7.596, 9.832, 20.312], [9.572, 8.086, 23.641], [7.36, 10.013, 18.36], [3.214, 4.588, 23.817], [8.582, 8.4, 18.037], [4.011, 0.938, 16.553], [2.616, 9.818, 21.97], [1.968, 8.935, 15.192], [1.854, 5.82, 15.02], [1.572, 9.98, 20.124], [5.109, 9.814, 21.521], [0.847, 1.086, 24.715], [1.697, 3.119, 19.291], [7.383, 6.88, 20.132], [5.871, 4.808, 18.916], [2.74, 4.66, 20.234], [1.886, 2.833, 23.866], [0.846, 8.08, 24.713], [8.638, 8.098, 21.904], [0.806, 8.844, 16.703], [1.437, 4.738, 18.089], [7.441, 2.616, 20.244], [2.775, 2.789, 22.052], [2.149, 9.681, 18.166], [6.386, 6.831, 17.035], [7.994, 7.716, 15.764], [1.914, 4.207, 14.036], [9.96, 7.358, 15.898], [0.982, 1.367, 14.185], [5.633, 8.946, 12.64], [0.339, 3.826, 15.425], [7.669, 5.283, 12.739], [7.54, 6.186, 14.572], [3.278, 2.677, 16.518], [8.786, 4.811, 19.296], [3.095, 8.53, 13.771], [10.068, 3.367, 19.555], [10.483, 1.736, 15.862], [9.122, 5.0, 17.422], [1.083, 6.38, 11.483], [8.555, 1.906, 15.223], [10.19, 10.384, 16.411], [4.703, 4.002, 16.068], [7.702, 4.908, 10.686], [6.882, 1.268, 15.682], [2.08, 9.93, 12.609], [5.826, 1.062, 18.447]]}, "run_times": ["melt and quench of 2 cells with the learned potential PET-MAD, 64 runs (168 atoms): 2,189 to 7,628 s each on 4 vCPUs (AMD EPYC, Intel Xeon).", "r²SCAN relaxation, 128 runs (168 atoms): 124 to 956 s each on 16 vCPUs (AMD EPYC, Intel Xeon).", "HSE06 single point, 3 runs (168 atoms): 392 to 545 s each on 16 vCPUs (AMD EPYC)."]}